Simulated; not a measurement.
{"series": "CoCp2* (Cp is cyclopentadienyl, C5H5), on the clean faces of conductors", "what_changes": "the face", "about": "These values are gathered from the members' own records, and the series may have further members that aren't given here. A pair of members is compared in the methods that have both. The methods disagree on it if two put it in opposite orders, each by more than any stated margin, and it's otherwise too close to tell if one is within that margin. Signs are counted likewise. A percentage is null where the mean size is within the margin. Agreement between methods doesn't show that they're right.", "quantities": [{"quantity": "the energy of CoCp2(g) → CoCp2*, in eV", "methods_and_checks": ["Plane-wave PAW DFT. rev-vdW-DF2 made the structures and vibrations, from starts that learned potentials proposed, and r²SCAN+rVV10, optB88-vdW and RPBE are single points on those structures. optB88-vdW is close kin to rev-vdW-DF2, so their agreement shows little, and RPBE has no dispersion, so it binds large fragments too weakly. A star marks what is adsorbed. Each fragment is alone in its cell on a clean face, where a film that grows is crowded and rough. Energies are electronic, with no zero-point energy unless they say so. Against 9 binding energies of H, O and small molecules on Ru, Rh and Ir, derived from measurements, the mean absolute error was 0.33 eV (29% of the mean size) in rev-vdW-DF2, 0.49 (43%) in r²SCAN+rVV10, 0.33 (29%) in optB88-vdW and 0.29 (25%) in RPBE. In rev-vdW-DF2, all of them were too strong. RPBE's error is mostly that of NH₃ and two alkanes, which it binds too weakly or not at all. In rev-vdW-DF2, 7 differences between them of over 0.2 eV (0.61 on average) were 25% off, and 100% had the right sign. So rev-vdW-DF2 missed our pass mark (0.2 eV and 25%, with differences under 50% off and 85% right in sign). Trends between faces are barely tested. No measured case had a halogen, a precursor or a large ligand, or was on Mo or a compound. In all 26 whole reactions that were checked against tabulated enthalpies (of metal halides, carbonyls and RuO₄), all four methods put the way from the gaseous precursor to the film too far uphill, by a mean 1.6 to 1.9 eV a molecule (47% to 57% of the mean size). Their spread doesn't show this error, and how it's shared among the steps is unknown."], "members": [{"member": "Co(0001)", "rev-vdW-DF2": -1.39, "r²SCAN+rVV10": -1.31, "optB88-vdW": -1.42, "RPBE": -0.11}, {"member": "CoAl(110)", "note": "It had the program's warning on its electronic state: unconfirmed nonmagnetic state.", "rev-vdW-DF2": -1.34, "r²SCAN+rVV10": -1.46, "optB88-vdW": -1.2, "RPBE": 0.12}, {"member": "CoSi(100)", "note": "It has a moment, but r²SCAN+rVV10 would make the whole slab a magnet. So that method ran without spin, and its energy includes rev-vdW-DF2's change with spin, of -0.00 eV.", "rev-vdW-DF2": -1.41, "r²SCAN+rVV10": -1.33, "optB88-vdW": -1.4, "RPBE": -0.28}], "agreement": {"margin": 0.05, "all methods but RPBE": {"on_each_member's_sign": {"agree": 3, "disagree": 0}, "on_each_pair's_order": {"agree": 0, "disagree": 2, "too_close_to_tell": 1}}, "all methods": {"on_each_member's_sign": {"agree": 2, "disagree": 1}, "on_each_pair's_order": {"agree": 0, "disagree": 2, "too_close_to_tell": 1}}, "r²SCAN+rVV10 against rev-vdW-DF2": {"on_each_member's_sign": {"agree": 3, "disagree": 0}, "on_each_pair's_order": {"agree": 0, "disagree": 1, "too_close_to_tell": 2}, "mean_difference": 0.0133, "mean_absolute_difference_as_percent_of_the_mean_size": 6.8, "mean_absolute_difference_in_changes_between_members_as_percent_of_their_mean_size": null}, "optB88-vdW against rev-vdW-DF2": {"on_each_member's_sign": {"agree": 3, "disagree": 0}, "on_each_pair's_order": {"agree": 1, "disagree": 0, "too_close_to_tell": 2}, "mean_difference": 0.04, "mean_absolute_difference_as_percent_of_the_mean_size": 4.3, "mean_absolute_difference_in_changes_between_members_as_percent_of_their_mean_size": null}, "RPBE against rev-vdW-DF2": {"on_each_member's_sign": {"agree": 2, "disagree": 1}, "on_each_pair's_order": {"agree": 1, "disagree": 0, "too_close_to_tell": 2}, "mean_difference": 1.29, "mean_absolute_difference_as_percent_of_the_mean_size": 93.5, "mean_absolute_difference_in_changes_between_members_as_percent_of_their_mean_size": null}}}]}